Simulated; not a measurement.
{"formula": "ScFe4In", "space_group": "F-43m", "property": "magnetocrystalline anisotropy and orbital moments", "method": {"name": "r²SCAN with spin–orbit coupling, by second variation with a local stand-in for r²SCAN's exchange–correlation kernel in the spins' response", "program": "dft", "known_error": "We haven't tested its orbital moments against measurements."}, "notes": ["Orbital moments are means over a site's atoms, within atomic spheres, in second variation, and positive where parallel to the atom's spin.", "The finest k-mesh has 432 points, with 60 empty bands and a smearing of 0.1 eV.", "The remaining notes are on the crystal's structure and ground state.", "r²SCAN puts the magnetic metals Cr, Fe and Co too low in energy beside many of their compounds, so one that has been made can seem unstable, most of all where that element is among its competing phases.", "r²SCAN can give a metal moments that are too large, or that the real one lacks, and can choose the wrong order."], "structure": {"cell": {"a": 7.085}, "sites": [["Sc", "4a", 0, 0, 0], ["Fe", "16e", 0.6259, 0.6259, 0.6259], ["In", "4c", 0.25, 0.25, 0.25]], "relaxed_in": "r²SCAN", "starting_structure": "a calculated one, made by putting other elements into a structure from the Materials Project or the Crystallography Open Database and relaxing it with the learned potential PET-OMat"}, "values": {"anisotropy_constant_MJ_per_m3": null, "spin_magnetisation_T": 1.26, "orbital_moments_μB": {"spins along a": {"Sc": -0.006, "Fe": 0.041}}}, "ground_state": {"method": "r²SCAN", "program": "dft", "energy_above_hull_meV_per_atom": 87, "magnetic_order": "ferromagnetic"}, "notes_on_the_results": {"notes": ["Spin–orbit coupling is added to the collinear state by second variation. In r²SCAN the spin moments within atomic spheres are Sc −0.47, Fe 2.71, In −0.09 μB.", "The crystal and its order are cubic, so to second order in the coupling no direction is favoured. The fourth-order constant that is left isn't calculated. In a metal it is usually some hundredths of a MJ/m³, but can be much more where an atom has a large orbital moment."]}, "run_times": {"this_property": ["r²SCAN single point with force-theorem magnetic anisotropy (6 atoms, 432 k-points, spin-polarised): 39 s on 4 vCPUs (AMD EPYC)."]}}